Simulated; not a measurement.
{"formula": "Fr2ZnGe", "space_group": "Cmcm", "property": "spin–orbit splittings at the band edges", "method": {"name": "r²SCAN with spin–orbit coupling", "program": "dft", "known_error": "In our tests on 11 semiconductors with no atom heavier than tellurium, r²SCAN's split-off energies were typically 5% under the measured ones (in Carrier and Wei, arXiv:cond-mat/0403409), while its gaps are usually too narrow, and its spin splittings have had only one test against measurement (Sakano et al., arXiv:1205.3005)."}, "notes": ["The bands, and so the gap, were made self-consistent with spin–orbit coupling, with no atom moved.", "The crystal has an inversion, which with time reversal keeps every level twofold, so no band's spins are split.", "The remaining notes are on the crystal's structure and ground state.", "Nearly all the compounds of Fr from which the hull is built are copies of like elements' compounds, so a missing competing phase is likelier than usual."], "caution": "The crystal's structure or ground state is in some doubt; see the notes after the results.", "structure": {"cell": {"a": 11.947, "b": 7.991, "c": 6.844}, "sites": [["Fr", "8g", 0.1666, 0.3455, 0.25], ["Zn", "4a", 0, 0, 0], ["Ge", "4c", 0, 0.7888, 0.25]], "relaxed_in": "r²SCAN", "starting_structure": "a guess, made by putting other elements into another crystal's structure, with its cell estimated from like compounds, by learned potentials and a fit to DFT's volumes"}, "values": {"r²SCAN_gap_without_the_coupling_eV": 0.34, "r²SCAN_gap_with_the_coupling_eV": 0.37, "valence_top_at": "Γ", "conduction_bottom_at": "Γ", "valence_spin_splitting_meV": 0, "valence_spin_splitting_coefficient_α_eV_Å": 0, "conduction_spin_splitting_meV": 0, "conduction_spin_splitting_coefficient_α_eV_Å": 0}, "ground_state": {"method": "r²SCAN", "program": "dft", "energy_above_hull_meV_per_atom": 0, "magnetic_order": "none"}, "notes_on_the_results": {"notes": ["Without the coupling, neither edge is a threefold level that lies clear of the other bands, so no split-off energy is given.", "The remaining notes are on the crystal's structure and ground state.", "In r²SCAN, a gap as narrow as this crystal's is often half the real one, or less."]}, "run_times": {"this_property": ["r²SCAN+SOC single point with band energies (8 atoms, 48 k-points, with a search for the band edges over many further k-points): 1.9 min on 16 vCPUs (AMD EPYC)."]}}